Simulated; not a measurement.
{"formula": "Tl2Dy2NpS6", "space_group": "C2/m", "property": "magnetic ground state among collinear orders", "method": {"name": "r²SCAN+rVV10", "program": "our DFT code", "known_error": "On compounds of Ce, Yb and the actinides in our tests, it told rightly whether a magnet has a net moment or is an antiferromagnet in 29 of 41, and gave moments to 30 of 43 that have no magnetic order."}, "notes": ["The moments are spins alone, and a site's is that within a sphere whose radius is about 0.4 of its atom's shortest bond.", "A label such as S1 counts that element's sites, in the structure's order.", "The values with spin–orbit coupling rest on a further run, with no atom moved and the spins started along c. All the others leave it out. That run, and the one without it on the same k-points, are VASP's in r²SCAN, since our DFT code can't add it with our PAW files that hold 4f electrons in the core. VASP's hold them there too. A small change in an actinide's spin doesn't show that the coupling matters little.", "Dy is calculated as trivalent, with its 4f electrons held in the core, so their moment and levels are left out. Its PAW file is pslibrary's, regenerated with an added f projector that was set by agreement with VASP.", "A partly filled 5f shell has several states in r²SCAN, and a calculation can end in one that is up to 0.1 eV per atom above the lowest, with another gap and another ranking of the magnetic orders.", "The moments on neptunium are the spins alone, without the orbital moment, which opposes the spin and is usually as large or larger. The real moments on neptunium, and their order, may be quite different, or they may vanish.", "The fillings of the 5f orbitals in these states weren't compared, so some of the difference between them may not be a coupling of the spins.", "r²SCAN puts the filled 5f levels of neptunium too high and the empty ones too low, so the real gap may be much wider than r²SCAN's.", "The ground state's values with spin–orbit coupling are our DFT code's without it, plus the changes that VASP finds in r²SCAN, since our DFT code can't add it with our PAW files that hold 4f electrons in the core."], "caution": "Some of these results are doubtful; see the notes after them.", "structure": {"cell": {"a": 6.887, "b": 11.937, "c": 7.805, "beta": 107.4}, "sites": [["Tl", "4g", 0, 0.1688, 0], ["Dy", "4h", 0, 0.3335, 0.5], ["Np", "2c", 0, 0, 0.5], ["S", "4i", 0.2607, 0, 0.3021], ["S", "8j", 0.2302, 0.1651, 0.6968]], "relaxed_in": "r²SCAN+rVV10", "starting_structure": "a calculated one from the Alexandria database"}, "values": {"magnetic_order_without_4f_moments": "antiferromagnetic", "kind_of_order_is_decided_in_this_method": true, "net_moment_without_4f_moments_μB_per_formula_unit": 0.0, "site_moments_without_4f_moments_μB": {"Np": [2.93, -2.93], "S1": [0.03, -0.03]}, "with_spin_orbit": {"sizes_of_spin_moments_without_4f_moments_μB": {"Np": 2.8}}, "without_it_on_the_same_k_points": {"sizes_of_spin_moments_without_4f_moments_μB": {"Np": 2.91}}, "list_of_orders": [{"order": "the ground state's order (spins opposed in half of the Np–Np pairs at 6.89 Å, all at 6.91 Å and none at 7.79 Å)", "energy_meV_per_magnetic_atom": -129}, {"order": "spins opposed in half of the Np–Np pairs at 6.89 Å, all at 6.91 Å and all at 7.79 Å", "energy_meV_per_magnetic_atom": -129}, {"order": "spins opposed in none of the Np–Np pairs at 6.89 Å, none at 6.91 Å and all at 7.79 Å", "energy_meV_per_magnetic_atom": -0.5}, {"order": "spins opposed in all of the Np–Np pairs at 6.89 Å, none at 6.91 Å and all at 7.79 Å", "energy_meV_per_magnetic_atom": -0.3}, {"order": "parallel spins", "energy_meV_per_magnetic_atom": 0}]}, "ground_state": {"method": "r²SCAN+rVV10", "program": "our DFT code", "energy_above_hull_meV_per_atom": 26}, "notes_on_the_results": {"notes": ["By their coarse meshes of k-points, the list's energies can be several meV off.", "Spins are opposed in 2/3 of the Np–Np pairs at 6.89 Å and in none at 7.81 Å. The spins form alternating (110) layers, 5.8 Å apart. With its spins parallel, the net moment is 3.00 μB per formula unit, which counts the spin outside the spheres too.", "This is the lowest state found from seven collinear starts. The list's distances and energies, per Np, are from rougher runs with fewer k-points, on the structure relaxed from parallel spins. With the two compared states relaxed and with the full k-points, this state lies 130 meV per Np below parallel spins. The list leaves out further states, from −0.2 up."]}}